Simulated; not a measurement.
{"formula": "LiErGe", "space_group": "P-62m", "property": "electron–phonon coupling and superconductivity", "method": {"name": "An attempt at harmonic phonons and their coupling to the electrons by linear response in r²SCAN, without spin–orbit coupling, and then at the isotropic Eliashberg equations, with an assumed μ* of 0.13, the conventional value (arXiv:cond-mat/9604124), which we take at the phonons' root mean square energy", "program": "our DFT code"}, "notes": ["Our DFT code relaxed the crystal again in r²SCAN, where its volume is the same. Linear response gave its harmonic phonons and their coupling to the electrons, on a mesh that stands for a supercell 13 Å wide. The electrons' smearing of 0.4 eV, with which the phonons were calculated, can hide a weak charge-density wave. For the sums over the Fermi surface, the phonons and their coupling were interpolated onto a much denser mesh.", "The 4f moments of Er, which would break the pairs and could remove any transition, are left out.", "The remaining notes are on the crystal's structure and ground state.", "Er is calculated as trivalent, with its 4f electrons held in the core, so their moment and levels are left out. Its PAW file is pslibrary's, regenerated with an added f projector that was set by agreement with VASP."], "caution": "Some of these results are doubtful; see the notes after them.", "values": {"electron_phonon_coupling_lambda": null, "superconducting_temperature_without_4f_moments_K": null}, "structure": {"cell": {"a": 6.989, "c": 4.195}, "sites": [["Li", "3f", 0.2332, 0, 0], ["Er", "3g", 0.5763, 0, 0.5], ["Ge", "1b", 0, 0, 0.5], ["Ge", "2c", "1/3", "2/3", 0]], "relaxed_in": "r²SCAN", "starting_structure": "a calculated one from the Materials Project"}, "ground_state": {"method": "r²SCAN", "program": "our DFT code", "energy_above_hull_meV_per_atom": 0, "magnetic_order_without_4f_moments": "none"}, "notes_on_the_results": {"notes": ["No value is given. It is a semimetal or a poor metal, with a plasma energy of 0.9 eV in r²SCAN, whose few carriers depend too much on the functional and the mesh.", "The run's numbers follow all the same. They may be far off.", "Coupling: λ = 0.06, with 0.04 states per eV per atom at r²SCAN's Fermi level. The phonons that couple have a logarithmic mean of 11.9 meV and a root mean square of 17.8 meV, so λ⟨ω²⟩ = 19 meV². That product goes inversely as the mass of the atoms that move, so it weighs light atoms most, and compares the strength of scattering only between crystals of like masses. The highest phonon is 52.4 meV.", "Phonons under 16.2 meV give half of λ. By wavevector, the 3% of the zone that couples most strongly gives half. The three lowest of the 27 branches give 22%. By the atoms that move, Li gives 0.00, Er gives 0.03 and Ge gives 0.03.", "Transition: the isotropic Eliashberg equations give none down to 0.1 K with an assumed repulsion of μ* = 0.13, or even 0.10.", "The coupling makes the electrons 1 + λ = 1.06 times as heavy, and with that their heat capacity over the temperature is γ = 0.27 mJ/(mol K²) per formula unit. The bands alone give a plasma energy of E = 0.9 eV and a Fermi speed of v = 0.39 × 10⁶ m/s, in the mean over directions. With no isotropic transition, no gap, penetration depth or coherence length is given.", "With an eighth of the points on the mesh for the Fermi surface, λ comes out 4% lower. The full mesh's density of states is within 3% of the converged one. The phonons' own mesh wasn't refined. At q = (0, 0, 0.5) and q = (0.5, 0, 0.5) in the reciprocal axes of the cell that is given, where a distortion would double the primitive cell, the phonons are merely interpolated, so an instability there could be missed.", "The remaining notes are on the crystal's structure and ground state.", "Learned potentials relaxed some other structures of this formula and put them higher, and DFT didn't calculate them, so one may still be lower.", "The ground state's bands, in r²SCAN, touch or overlap only slightly, and that functional can close a real gap."], "on_the_method": {"known_error": "In our tests on 39 superconductors it gave 0.3 to 5.5 times the measured transition temperature, and typically 1.3 times, on 20 its λ was typically 1.5 times the value inferred from experiment, and a few metals that hardly superconduct, or don't, got transitions of up to 12 K, but no crystal in those tests has 4f moments. Those runs had passed the checks that this one failed."}}, "run_times": {"this_property": ["Our DFT code, r²SCAN single point, 2 runs (9 atoms): 15 s (96 k-points) and 35 s (588 k-points) on 4 vCPUs (Intel Xeon).", "Our DFT code, r²SCAN relaxation (9 atoms, 243 k-points, 2 steps): 21 s on 4 vCPUs (Intel Xeon).", "Our DFT code, r²SCAN DFPT electron–phonon coupling with its ground state, Boltzmann resistivity and Eliashberg equations (9 atoms, 324 k-points, 12-point q-mesh, 6,144-point fine k- and q-mesh): 46 min on 60 vCPUs (Intel Xeon).", "Together these used 47 vCPU-hours."]}}